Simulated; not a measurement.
{"formula": "Y2Pd3CuGe4", "space_group": "P-4m2", "property": "relaxed structure and formation energy", "method": {"name": "r²SCAN", "program": "dft", "known_error": "On alloys and other crystals with few anions or none in our tests, it missed measured formation enthalpies by 0.05 eV per atom and volumes by 1.5% on average. Its competing phases and elements may have used any of our builds. Put on one zero, their energies agreed within 0.13 meV per atom in nine of ten, but about one magnetic run in fifty ended in another state."}, "notes": ["A learned potential took the relaxation's first steps, and DFT finished it. No distortion of lower symmetry was looked for, except any that an order of spins or orbitals brings, so the crystal may be unstable against one.", "The hull is built from a list of measured and predicted phases of these elements, in the same method. Most of those were relaxed by a learned potential and then loosely by DFT, which in a few left the potential's cell as it was.", "In our tests the cohesive energies of 22 transition metals missed by 0.4 eV per atom on average, and a compound carries its elements' errors in proportion.", "The states at the Fermi level are averaged over about 0.1 eV.", "A label such as Pd1 counts that element's sites, in the structure's order.", "The formation energy is relative to hcp Y (ferromagnetic in r²SCAN, unlike the real metal; the moments lower that metal by about 40 meV per Y atom), fcc Pd (ferromagnetic in r²SCAN, unlike the real metal; the moments lower that metal by about 10 meV per Pd atom), fcc Cu and diamond Ge.", "Our list of phases has no other structure of this formula, so none was compared."], "values": {"formation_energy_eV_per_atom": -0.724, "energy_above_hull_meV_per_atom": 42, "cohesive_energy_eV_per_atom": 4.72, "band_gap_eV": 0.0, "states_at_fermi_level_per_eV_per_atom": 0.39, "unenhanced_sommerfeld_coefficient_mJ_per_K2_per_mol_of_atoms": 0.92, "density_g_per_cm3": 7.85, "volume_Å3_per_atom": 18.0, "magnetic_order": "none", "dimensions_of_bonding": 3, "is_polar": false, "nearest_neighbours_Å": {"Pd–Ge": 2.43, "Cu–Ge": 2.49, "Y–Ge": 3.15}, "neighbours": {"Y": "8 Ge (4 at 3.15 and 4 at 3.42 Å), 6 Pd (4 at 3.21 and 2 at 3.26 Å) and 2 Cu at 3.26 Å [1 more Ge at 3.88 Å]", "Pd1": "4 Ge at 2.49 Å, 4 Cu at 2.93 Å and 4 Y at 3.26 Å", "Pd2": "5 Ge (1 at 2.43 and 4 at 2.51 Å) and 4 Y at 3.21 Å", "Cu": "4 Ge at 2.49 Å, 4 Pd at 2.93 Å and 4 Y at 3.26 Å", "Ge1 and Ge2": "4 Pd at 2.51 Å, 4 Ge at 2.93 Å and 4 Y at 3.42 Å [distorted cuboctahedron]", "Ge3": "3 Pd (1 at 2.43 and 2 at 2.49 Å), 2 Cu at 2.49 Å and 4 Y at 3.15 Å"}, "lowest_mixture_of_other_formulas": [{"formula": "YPd2Ge2", "space_group": "I4/mmm", "share_of_atoms": 0.75, "formation_energy_eV_per_atom": -0.837, "structure_is_by_analogy": true}, {"formula": "YCu2Ge2", "space_group": "I4/mmm", "share_of_atoms": 0.25, "formation_energy_eV_per_atom": -0.552, "structure_is_from": "the Materials Project"}], "energy_above_that_mixture_meV_per_atom": 42}, "structure": {"cell": {"a": 4.15, "c": 10.452}, "sites": [["Y", "2g", 0, 0.5, 0.2401], ["Pd", "1a", 0, 0, 0], ["Pd", "2g", 0, 0.5, 0.6356], ["Cu", "1b", 0.5, 0.5, 0], ["Ge", "1c", 0.5, 0.5, 0.5], ["Ge", "1d", 0, 0, 0.5], ["Ge", "2g", 0, 0.5, 0.8684]], "relaxed_in": "r²SCAN", "before_relaxation": {"source": "a calculated one from the Alexandria database", "space_group": "P-4m2", "cell": {"a": 4.14, "c": 10.768}, "sites": [["Y", "2g", 0, 0.5, 0.2365], ["Pd", "1a", 0, 0, 0], ["Pd", "2g", 0, 0.5, 0.6398], ["Cu", "1b", 0.5, 0.5, 0], ["Ge", "1c", 0.5, 0.5, 0.5], ["Ge", "1d", 0, 0, 0.5], ["Ge", "2g", 0, 0.5, 0.8672]]}}, "notes_on_the_results": {"notes": ["No lower state came from starting with parallel spins."]}, "run_times": {"relaxation_and_ground_state": ["The learned potential PET-MAD, first guess at the structure, which DFT may not use (10 atoms): 10 s on 4 vCPUs (Intel Xeon).", "r²SCAN single point, 5 runs (10 atoms): from 10 s (196 k-points, light settings) to 23 s (196 k-points, spin-polarised, light settings) on 4 vCPUs (AMD EPYC), summing to 92 s.", "r²SCAN relaxation (10 atoms, 256 k-points, 6 steps): 14 s on 16 vCPUs (AMD EPYC).", "r²SCAN single point with band energies (10 atoms, 256 k-points, bands at 126 k-points): 13 s on 16 vCPUs (AMD EPYC).", "Together these used 14 vCPU-minutes."]}}